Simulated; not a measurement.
{"formula": "PdC10N2H10Cl6", "space_group": "P-1", "property": "refractive index and optical absorption", "method": {"name": "r²SCAN+rVV10 by independent particles, moved to HSE06's gap, without excitons, local fields, phonons or spin–orbit coupling", "program": "dft", "known_error": "In our tests on three crystals of molecules or rare-gas atoms the refractive index was 6 to 9% too high, partly because their relaxed cells are denser than the measured ones."}, "notes": ["If this gap lies between the filled and the empty d levels of Pd, excitations within that shell can absorb light far below it.", "The onsets rest on HSE06's gap, which is too narrow in such crystals, and leave out excitons, which lower a real edge and so take back much of that error, or reverse it. In our two tests, that gap lay 0.3 and 0.4 eV above the measured edge of absorption.", "Coordinates of k are in the reciprocal axes of the conventional cell.", "The remaining notes are on the crystal's structure and ground state.", "In a crystal of molecules, the gap in r²SCAN+rVV10 was typically 35 to 45% narrower than by G₀W₀ in our tests."], "caution": "Some of these results are doubtful; see the notes after them.", "values": {"refractive_index_at_long_wavelengths": 1.81, "electronic_permittivity": 3.27, "refractive_index_at_589_nm": 1.86, "refractive_index_at_589_nm_by_polarisation": {"at 32° from a": 1.62, "at 33° from c": 1.93, "at 39° from b": 2.0}, "birefringence_at_long_wavelengths": 0.351, "birefringence_at_589_nm": 0.383, "abbe_number": 22, "onset_of_direct_absorption_at_1_per_μm_eV": 3.61, "onset_above_band_gap_eV": 0.18, "onset_of_direct_absorption_at_10_per_μm_eV": 3.97, "direct_absorption_at_589_nm_per_μm": 0, "efficiency_of_an_ideal_solar_cell_0.5_μm_thick_by_direct_absorption_percent": 0.7}, "structure": {"cell": {"a": 6.833, "b": 7.185, "c": 8.582, "alpha": 111.91, "beta": 93.11, "gamma": 95.44}, "sites": [["N", "2i", 0.2151, 0.647, 0.2304], ["H", "2i", 0.0905, 0.6232, 0.4372], ["H", "2i", 0.175, 0.9945, 0.6106], ["H", "2i", 0.1773, 0.4944, 0.1605], ["H", "2i", 0.346, 0.6771, 0.0289], ["H", "2i", 0.4361, 0.0528, 0.1812], ["Pd", "1a", 0, 0, 0], ["C", "2i", 0.1652, 0.7266, 0.3888], ["C", "2i", 0.2098, 0.9305, 0.481], ["C", "2i", 0.3025, 0.0493, 0.4034], ["C", "2i", 0.3119, 0.7571, 0.1564], ["C", "2i", 0.3579, 0.9633, 0.2407], ["Cl", "2i", 0.1085, 0.7347, 0.7842], ["Cl", "2i", 0.2124, 0.2272, 0.936], ["Cl", "2i", 0.3479, 0.3059, 0.5117]], "relaxed_in": "r²SCAN+rVV10", "starting_structure": "a measured one from the Crystallography Open Database"}, "ground_state": {"method": "r²SCAN+rVV10", "program": "dft", "energy_above_hull_meV_per_atom": 200, "magnetic_order": "none"}, "notes_on_the_results": {"notes": ["Every transition is moved up by 1.36 eV, which makes the least direct gap 3.48 eV, as in HSE06. The band gap in HSE06 is 3.43 eV, and without phonons nothing is absorbed between the two.", "The transition across r²SCAN+rVV10's least direct gap, at the zone-boundary point k = (0.5, −0.5, 0), is forbidden or nearly so: its Kane energy 2|p|²/m is under 0.01 eV. The first transition at that point whose mean Kane energy is 1 eV or more lies 2.25 eV higher.", "Some polarisation reaches 1 per μm at 3.55 eV, and at 3.94 eV all of them do, a spread of 0.39 eV. The first polarisation lies at 18° from c and the last at 16° from a, 66° apart. In between, the strongest absorption falls back to 0.10 per μm, at 3.79 eV.", "Up to 10 eV, the mean ε₂, smoothed by 0.1 eV, has 5 peaks, of which the lowest in energy and the most prominent are 1.1 at 4.1 eV, 2.4 at 4.9 eV, 6.8 at 6.1 eV and 2.0 at 9.3 eV.", "Spin–orbit coupling, which is left out, narrows the band gap by 0.07 eV, and may move the onsets by as much."]}, "run_times": {"this_property": ["HSE06 single point with band energies (29 atoms, 32 k-points, bands at 5 k-points): 34 s on 32 vCPUs (Intel Xeon).", "r²SCAN+rVV10 single point with independent-particle optics (29 atoms, 48 k-points, 150 bands, k·p interpolation between the k-points): 23 s on 16 vCPUs (AMD EPYC).", "r²SCAN+rVV10 single point with independent-particle optics (29 atoms, 48 k-points, 1 k-point for the optics, 46 empty bands): 13 s on 16 vCPUs (AMD EPYC).", "Together these used 28 vCPU-minutes."]}}